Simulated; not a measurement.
{"material": "W(110) on KCl(001) (rock salt structure)", "family": "metal films on oxides and halides", "design": {"metal": "W(110)", "substrate": "KCl(001)"}, "interface": "W(110) on KCl(001) (rock salt structure)", "metal_structure": "bcc", "model": "A clean film on a clean face, at 0 K. It is strained to a common cell with at least six of its atoms to a layer, and never to a smaller one or a multiple of that, even where the two lattices match, so it usually meets the face at many different sites. The work of adhesion is the work to part them, or twice the metal's surface energy if that is less. The contact angle follows from it by the Young–Dupré equation.", "method": "r²SCAN+rVV10 with PAW at 450 eV, in the DFT code. The learned potential PET-MAD searched for the face's reconstruction and the film's placing, and DFT relaxed the lowest that it found, with the ceramic's lower half held and the film's outer layers rigid. There is no dipole correction. Each material's crystal and surface energy, and an insulator's band edges, were calculated once beforehand, and aren't among this design's timed runs.", "check_against_measurements": {"summary": "The work of adhesion was compared with published wetting, mostly read at second hand (Harding 1970, Ogino 1973, Li 1992, Gladkikh 2015, and others). Nearly all is of liquid drops, whose works were divided by 0.78, the median ratio of the liquids' measured tensions to the calculated surface energies. On 46 pairs, changes were 0.73 J/m² off, against 0.84 for predicting none, but changes of substrate alone were no better than predicting none, and Fe, Co and Ni on silica came out about 1 J/m² too low. So the least change is supported only for a change of metal. A single contact angle, fitted to all pairs, does better, at 0.60. Pairs that reacted in the laboratory were left out, though some are allowed here, such as Ti on MgO. The angle was not scored, and the height and the barrier are unchecked. Three pairs that were found later, on Y₂O₃ and BaTiO₃, were missed by 0.4 to 0.6 J/m², and leave those figures nearly as they are. Only 16 of the listed crystals were compared, so the rest are unchecked, as are films of Sb, Bi and compounds.", "properties": {"work of adhesion": {"bar": "missed, with an error in a change of 0.73 J/m² where at most 0.45 was allowed, and 73% of signs right where 80% were needed", "least_change_taken_as_resolved": "0.8 J/m²"}}, "failed": {"a work of adhesion's change between two substrates": "an error in a change of 0.68 J/m², against a bar of 0.45 and 0.60 for predicting no change"}}, "work_of_adhesion_J_per_m2": 0.43, "work_to_part_J_per_m2": 0.43, "work_to_part_before_sides_relax_J_per_m2": 0.6, "work_to_part_by_PET_MAD_J_per_m2": 0.11, "given_back_as_sides_relax_J_per_m2": {"film": 0.08, "ceramic": 0.08}, "contact_angle_degrees": 153, "metal_surface_energy_J_per_m2": 3.91, "ceramic_surface_energy_mean_of_both_faces_J_per_m2": 0.21, "first_layer_above_highest_ceramic_atom_angstrom": 2.84, "first_layer_to_nearest_ceramic_atom": {"W–K": {"least_angstrom": 3.42, "mean_angstrom": 3.92, "film_atoms": 14, "film_atoms_near_the_least": 5, "near_means_within_angstrom": 0.35}, "W–Cl": {"least_angstrom": 2.67, "mean_angstrom": 3.74, "film_atoms": 14, "film_atoms_near_the_least": 3, "near_means_within_angstrom": 0.35}}, "in_the_top_angstrom_of_a_cell_of_the_bare_face": "1 Cl and 1 K", "area_angstrom2": 97.2, "film_principal_strains": [-0.0038, -0.0138], "angle_as_laid_between_film_shortest_in_plane_bond_and_face_shortest_repeat_degrees": 35.5, "k_mesh": [6, 1, 1], "electron_barrier_with_HSE06_edges_eV": 2.43, "ceramic_HSE06_gap_on_its_mesh_eV": 6.6, "barrier_range_over_the_middle_atoms_eV": 0.67, "barrier_definition": "The bulk's HSE06 conduction edge, lined up on the electrostatic potential at the slab's middle atoms, less the slab's r²SCAN+rVV10 Fermi level. The range is the span of those atoms' line-ups. That span is between single sites of a thin, relaxed slab, and isn't the mean's error. In 173 test designs the innermost atoms alone moved the mean by at most about 0.25 eV.", "bulk_HSE06_and_r2SCAN_edges_seconds_on_16_CPUs": 6, "structure_relaxed_by_PET_MAD": {"cell_angstrom": [[4.409, 0.0, 0.0], [0.0, 22.045, 0.0], [0.0, 0.0, 27.409]], "elements": ["K", "K", "K", "K", "K", "Cl", "Cl", "Cl", "Cl", "Cl", "K", "K", "K", "K", "K", "Cl", "Cl", "Cl", "Cl", "Cl", "K", "K", "K", "K", "K", "Cl", "Cl", "Cl", "Cl", "Cl", "W", "W", "W", "W", "W", "W", "W", "W", "W", "W", "W", "W", "W", "W", "W", "W", "W", "W", "W", "W", "W", "W", "W", "W", "W", "W", "W", "W", "W", "W", "W", "W", "W", "W", "W", "W", "W", "W", "W", "W", "W", "W", "W", "W", "W", "W", "W", "W", "W", "W", "W", "W", "W", "W", "W", "W"], "positions_angstrom": [[2.206, 2.204, 5.518], [2.206, 6.613, 5.518], [2.206, 11.022, 5.518], [2.206, 15.431, 5.518], [2.206, 19.84, 5.518], [0.0, 0.0, 5.5], [0.0, 4.409, 5.5], [0.0, 8.818, 5.5], [0.0, 13.227, 5.5], [0.0, 17.636, 5.5], [0.0, 0.0, 8.635], [0.0, 4.409, 8.635], [0.0, 8.818, 8.635], [0.0, 13.227, 8.635], [0.0, 17.636, 8.635], [2.204, 2.204, 8.635], [2.204, 6.613, 8.635], [2.204, 11.022, 8.635], [2.204, 15.431, 8.635], [2.204, 19.84, 8.635], [2.212, 2.064, 11.851], [2.212, 6.707, 11.852], [2.211, 10.941, 11.854], [2.237, 15.417, 11.868], [2.216, 19.86, 11.838], [0.004, -0.018, 11.589], [0.03, 4.368, 12.37], [-0.001, 8.806, 11.571], [0.035, 13.335, 12.247], [0.032, 17.484, 12.141], [0.058, 4.342, 15.027], [2.263, 5.932, 15.287], [0.059, 7.496, 15.247], [2.264, 9.056, 15.268], [0.06, 10.613, 15.262], [2.264, 12.18, 15.282], [0.057, 13.769, 15.073], [2.262, 15.365, 15.284], [0.057, 16.962, 15.1], [2.263, 18.539, 15.278], [0.059, 20.104, 15.263], [2.263, 21.664, 15.267], [0.06, 23.224, 15.24], [2.264, 2.745, 15.288], [0.06, 2.771, 17.411], [2.264, 4.342, 17.401], [0.061, 5.91, 17.412], [2.265, 7.485, 17.442], [0.061, 9.064, 17.439], [2.266, 10.643, 17.444], [0.061, 12.223, 17.414], [2.264, 13.792, 17.402], [0.06, 15.363, 17.39], [2.263, 16.936, 17.406], [0.059, 18.503, 17.415], [2.263, 20.085, 17.444], [0.059, 21.664, 17.437], [2.264, 23.242, 17.44], [0.06, 4.342, 19.673], [2.265, 5.916, 19.673], [0.06, 7.491, 19.673], [2.265, 9.065, 19.673], [0.06, 10.64, 19.673], [2.265, 12.215, 19.673], [0.06, 13.789, 19.673], [2.265, 15.364, 19.673], [0.06, 16.938, 19.673], [2.265, 18.513, 19.673], [0.06, 20.088, 19.673], [2.265, 21.662, 19.673], [0.06, 23.237, 19.673], [2.265, 2.767, 19.673], [0.06, 2.767, 21.909], [2.265, 4.342, 21.909], [0.06, 5.916, 21.909], [2.265, 7.491, 21.909], [0.06, 9.065, 21.909], [2.265, 10.64, 21.909], [0.06, 12.215, 21.909], [2.265, 13.789, 21.909], [0.06, 15.364, 21.909], [2.265, 16.938, 21.909], [0.06, 18.513, 21.909], [2.265, 20.088, 21.909], [0.06, 21.662, 21.909], [2.265, 23.237, 21.909]]}, "structure_relaxed_by_DFT": {"cell_angstrom": [[4.409, 0.0, 0.0], [0.0, 22.045, 0.0], [0.0, 0.0, 27.409]], "elements": ["K", "K", "K", "K", "K", "Cl", "Cl", "Cl", "Cl", "Cl", "K", "K", "K", "K", "K", "Cl", "Cl", "Cl", "Cl", "Cl", "K", "K", "K", "K", "K", "Cl", "Cl", "Cl", "Cl", "Cl", "W", "W", "W", "W", "W", "W", "W", "W", "W", "W", "W", "W", "W", "W", "W", "W", "W", "W", "W", "W", "W", "W", "W", "W", "W", "W", "W", "W", "W", "W", "W", "W", "W", "W", "W", "W", "W", "W", "W", "W", "W", "W", "W", "W", "W", "W", "W", "W", "W", "W", "W", "W", "W", "W", "W", "W"], "positions_angstrom": [[2.206, 2.204, 5.518], [2.206, 6.613, 5.518], [2.206, 11.022, 5.518], [2.206, 15.431, 5.518], [2.206, 19.84, 5.518], [0.0, 0.0, 5.5], [0.0, 4.409, 5.5], [0.0, 8.818, 5.5], [0.0, 13.227, 5.5], [0.0, 17.636, 5.5], [0.0, 0.0, 8.635], [0.0, 4.409, 8.635], [0.0, 8.818, 8.635], [0.0, 13.227, 8.635], [0.0, 17.636, 8.635], [2.204, 2.204, 8.635], [2.204, 6.613, 8.635], [2.204, 11.022, 8.635], [2.204, 15.431, 8.635], [2.204, 19.84, 8.635], [2.22, 2.098, 11.805], [2.222, 6.676, 11.804], [2.22, 10.958, 11.813], [2.231, 15.449, 11.842], [2.219, 19.852, 11.785], [0.01, -0.009, 11.625], [0.025, 4.377, 12.355], [0.014, 8.809, 11.602], [0.029, 13.362, 12.337], [0.025, 17.507, 12.127], [0.058, 4.343, 15.024], [2.262, 5.936, 15.258], [0.059, 7.497, 15.209], [2.264, 9.06, 15.228], [0.059, 10.621, 15.228], [2.262, 12.182, 15.25], [0.058, 13.767, 15.046], [2.261, 15.368, 15.259], [0.058, 16.963, 15.094], [2.263, 18.539, 15.243], [0.059, 20.102, 15.225], [2.264, 21.665, 15.228], [0.059, 23.23, 15.201], [2.263, 2.748, 15.257], [0.059, 2.772, 17.396], [2.264, 4.34, 17.381], [0.059, 5.909, 17.398], [2.264, 7.487, 17.407], [0.059, 9.063, 17.397], [2.263, 10.642, 17.412], [0.059, 12.223, 17.394], [2.263, 13.793, 17.378], [0.059, 15.365, 17.387], [2.263, 16.933, 17.385], [0.059, 18.505, 17.394], [2.264, 20.086, 17.411], [0.06, 21.664, 17.396], [2.264, 23.24, 17.405], [0.059, 4.341, 19.654], [2.264, 5.916, 19.654], [0.059, 7.49, 19.654], [2.264, 9.065, 19.654], [0.059, 10.64, 19.654], [2.264, 12.214, 19.654], [0.059, 13.789, 19.654], [2.264, 15.363, 19.654], [0.059, 16.938, 19.654], [2.264, 18.513, 19.654], [0.059, 20.087, 19.654], [2.264, 21.662, 19.654], [0.059, 23.236, 19.654], [2.264, 2.766, 19.654], [0.059, 2.766, 21.89], [2.264, 4.341, 21.89], [0.059, 5.916, 21.89], [2.264, 7.49, 21.89], [0.059, 9.065, 21.89], [2.264, 10.64, 21.89], [0.059, 12.214, 21.89], [2.264, 13.789, 21.89], [0.059, 15.363, 21.89], [2.264, 16.938, 21.89], [0.059, 18.513, 21.89], [2.264, 20.087, 21.89], [0.059, 21.662, 21.89], [2.264, 23.236, 21.89]]}, "notes_on_the_results": {"warnings": ["The ceramic's top, from which the height is taken, is at its highest Cl, and 0.58 Å above the bare face's. Of the atoms in its outer 1 Å, 3 of 5 Cl have risen by 0.35 to 0.58 Å and 2 of 5 Cl have sunk by 0.15 to 0.17 Å. The rest have kept their heights within 0.1 Å."]}, "run_times": ["search of a film's placings with PET-MAD (86 atoms): 59 s on 16 vCPUs (AMD EPYC).", "r²SCAN+rVV10 relaxation of a slab, 5 runs (30 to 86 atoms): 26 to 242 s each on 16 vCPUs (AMD EPYC, Intel Xeon).", "r²SCAN+rVV10 levels of a slab (86 atoms): 112 s on 16 vCPUs (Intel Xeon)."]}